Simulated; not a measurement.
{"formula": "C3H8CoN2O6", "space_group": "P2_12_12_1", "property": "refractive index and optical absorption", "method": {"name": "r²SCAN+U+rVV10 by independent particles, moved to HSE06's gap, without excitons, local fields, phonons or spin–orbit coupling", "program": "dft", "known_error": "We have no test on magnets, and in our tests on 54 other crystals with direct gaps over 1.2 eV, it missed the refractive index measured below the gap by 3% on average."}, "notes": ["In a magnet one shift for all transitions is crude, and those within an ion's own shell, which colour many such crystals, are missing.", "The onsets share the error of HSE06's gap. In our tests on 44 magnetic insulators of 3d metals, HSE06 missed the measured gap, mostly an edge of absorption, by 0.7 eV on average, and was usually too wide.", "Coordinates of k are in the reciprocal axes of the conventional cell.", "The remaining notes are on the crystal's structure and ground state.", "In our tests on oxides, the gap in r²SCAN with a U missed measured ones by 0.5 eV on average, and was about as often too wide as too narrow.", "r²SCAN+U+rVV10 can choose the wrong magnetic order, or give one to a crystal that really has none."], "caution": "Some of these results are doubtful; see the notes after them.", "structure": {"cell": {"a": 7.223, "b": 7.933, "c": 13.816}, "sites": [["N", "4a", 0.1877, 0.2129, 0.4609], ["N", "4a", 0.2313, 0.6843, 0.0363], ["H", "4a", 0.0081, 0.9901, 0.7827], ["H", "4a", -0.0012, 0.3295, 0.0089], ["H", "4a", 0.0222, 0.9203, 0.1932], ["H", "4a", 0.087, 0.689, 0.0388], ["H", "4a", 0.2461, 0.0957, 0.4639], ["H", "4a", 0.2333, 0.2651, 0.3978], ["H", "4a", 0.2134, 0.2799, 0.6025], ["H", "4a", 0.226, 0.4379, 0.5205], ["Co", "4a", 0.2384, 0.2835, 0.836], ["C", "4a", 0.0002, 0.9791, 0.265], ["C", "4a", 0.0098, 0.0596, 0.7138], ["C", "4a", 0.0126, 0.6936, 0.5057], ["O", "4a", 0.0755, 0.4989, 0.8572], ["O", "4a", 0.0835, 0.1303, 0.9281], ["O", "4a", 0.0892, 0.9228, 0.3358], ["O", "4a", 0.0975, 0.1971, 0.7114], ["O", "4a", 0.1123, 0.5989, 0.2287], ["O", "4a", 0.123, 0.6089, 0.4542]], "relaxed_in": "r²SCAN+U+rVV10 (U = 2.3 eV on Co)", "starting_structure": "a measured one from the Crystallography Open Database"}, "values": {"refractive_index_at_long_wavelengths": 1.56, "electronic_permittivity": 2.44, "refractive_index_at_589_nm": 1.58, "refractive_index_at_589_nm_by_polarisation": {"along a": 1.56, "along b": 1.59, "along c": 1.59}, "birefringence_at_long_wavelengths": 0.029, "birefringence_at_589_nm": 0.029, "abbe_number": 48, "onset_of_direct_absorption_at_1_per_μm_eV": 4.9, "onset_above_band_gap_eV": 0.08, "onset_of_direct_absorption_at_10_per_μm_eV": 6.13, "direct_absorption_at_589_nm_per_μm": 0, "efficiency_of_an_ideal_solar_cell_0.5_μm_thick_by_direct_absorption_percent": 0.0}, "ground_state": {"method": "r²SCAN+U+rVV10", "program": "dft", "energy_above_hull_meV_per_atom": 172, "magnetic_order": "antiferromagnetic"}, "notes_on_the_results": {"notes": ["Every transition is moved up by 1.08 eV, which makes the least direct gap 4.84 eV, as in HSE06. That is also its band gap, to within 0.02 eV.", "The transition across r²SCAN+U+rVV10's least direct gap, at the zone-boundary point k = (0.5, 0, 0), is forbidden or nearly so: its Kane energy 2|p|²/m is under 0.01 eV. The first transition at that point whose mean Kane energy is 1 eV or more lies 2.61 eV higher.", "Some polarisation reaches 1 per μm at 4.88 eV, but from 5.17 to 5.53 eV none does, and only at 5.61 eV do they all. By axis, it is first reached at 5.61 eV along a, 4.88 eV along b and 4.88 eV along c. In between, the strongest absorption falls back to 0.00 per μm, at 5.38 eV.", "Up to 12 eV, the mean ε₂, smoothed by 0.1 eV, has peaks of 0.83 at 6.5 eV, 2.6 at 7.8 eV and 2.0 at 11.0 eV.", "A weaker band lies below the main absorption, and the onset at 1 per μm may be either's."]}, "run_times": {"this_property": ["HSE06 single point with band energies (80 atoms, 8 k-points, bands at 6 k-points, spin-polarised): 2.5 min on 32 vCPUs (AMD EPYC).", "r²SCAN+U+rVV10 single point with independent-particle optics (80 atoms, 48 k-points, 24-point k-mesh for the optics, 378 bands, k·p interpolation between the k-points, spin-polarised): 4.1 min on 16 vCPUs (AMD EPYC).", "r²SCAN+U+rVV10 single point with independent-particle optics (80 atoms, 48 k-points, 1 k-point for the optics, 140 empty bands, spin-polarised): 8.6 min on 16 vCPUs (AMD EPYC).", "Together these used 4.7 vCPU-hours."]}}